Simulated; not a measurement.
{"formula": "ZnGa", "space_group": "Cmcm", "property": "plasma frequency and Fermi velocity", "method": {"name": "r²SCAN", "program": "The DFT code and BoltzTraP2 26.3.1", "known_error": "In our tests on 28 metals, its plasma frequencies missed the measured ones by 13% in the median and were mostly too high, most of all in the magnets Fe and FeSn, at 1.7 and 2.6 times the measured."}, "notes": ["BoltzTraP2 interpolated the bands from 1368 irreducible k-points. The sums over the Fermi surface are at 300 K, without spin–orbit coupling. The plasma frequency is Drude's, unscreened. All electrons are taken to have one mean free path λ, which isn't calculated. Correlations that make electrons heavier are left out."], "caution": "The crystal's structure or ground state is in some doubt; see the notes after the results.", "structure": {"cell": {"a": 2.676, "b": 15.657, "c": 3.054}, "sites": [["Zn", "4c", 0, 0.1931, 0.25], ["Ga", "4c", 0, 0.4278, 0.25]], "relaxed_in": "r²SCAN", "starting_structure": "a calculated one from the Alexandria database"}, "values": {"plasma_frequency_eV": 9.11, "rms_fermi_velocity_1e5_m_per_s": 13.8, "resistivity_times_mean_free_path_1e-16_ohm_m2": 8.67, "lowest_plasma_frequency_eV": 8.14, "highest_plasma_frequency_eV": 10.56, "resistivity_times_mean_free_path_along_best_axis_1e-16_ohm_m2": 6.96, "resistivity_times_mean_free_path_along_worst_axis_1e-16_ohm_m2": 10.3}, "ground_state": {"method": "r²SCAN", "program": "dft", "energy_above_hull_meV_per_atom": 50, "magnetic_order": "none"}, "notes_on_the_results": {"notes": ["The plasma frequency is 10.56 eV along c, 8.44 along a and 8.14 along b, with a root mean square of 9.11. On their own k-mesh, these sums have 0.27 states per eV and atom at the Fermi level.", "The resistivity times λ is 6.96 × 10⁻¹⁶ Ω m² along c, 9.52 along a and 10.3 along b, with a harmonic mean of 8.67.", "The remaining notes are on the crystal's structure and ground state.", "Learned potentials relaxed some other structures of this formula and put them higher, and DFT didn't calculate them, so one may still be lower."]}, "run_times": {"this_property": ["r²SCAN single point with band energies, 4 runs (4 atoms, 720 k-points): from 8 s to 14 s (both of those: bands at 320 k-points) on 4 vCPUs (AMD EPYC), summing to 45 s.", "r²SCAN single point with band energies (4 atoms, 720 k-points, bands at 1,368 k-points): 7 s on 16 vCPUs (AMD EPYC).", "BoltzTraP2, band interpolation and Boltzmann transport, 3 runs (4 atoms, 5 bands): from 8 s (238 irreducible k-points) to 28 s (1,368 irreducible k-points) on 4 vCPUs (AMD EPYC), summing to 44 s.", "Together these used 7.8 vCPU-minutes."]}}